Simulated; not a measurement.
{"formula": "LaHfCuAs3", "space_group": "P2_1/m", "property": "Bader charges", "method": {"name": "r²SCAN, with Bader's analysis of the density", "program": "our DFT code", "known_error": "In our tests on over 100 crystals, our DFT code's and VASP's mean charges of an element differed by 0.01 e in the median, and by about 0.3 e at most, in perchlorates, where our DFT code's match a calculation with all the electrons."}, "notes": ["Sites are numbered by element in the order of the structure's list, and are given only where an element's atoms differ by 0.05 e or more.", "A Bader charge is not an oxidation state: in a salt it's usually smaller, and in an alloy it also counts how the atoms share the space.", "Our own script averages the atoms' charges, and gives any maximum of the density on a bond between two like atoms of a non-metal or metalloid to those atoms.", "Electrons between the atoms, as in an electride, count as an atom's unless the density has a maximum there.", "The values leave out spin–orbit coupling."], "structure": {"cell": {"a": 8.1, "b": 3.934, "c": 8.8, "beta": 105.51}, "sites": [["La", "2e", 0.1934, 0.25, 0.2401], ["Hf", "2e", 0.6732, 0.25, 0.1535], ["Cu", "2e", 0.0859, 0.25, 0.5888], ["As", "2e", 0.1058, 0.25, 0.8697], ["As", "2e", 0.5528, 0.25, 0.8322], ["As", "2e", 0.7698, 0.25, 0.4741]], "relaxed_in": "r²SCAN", "starting_structure": "a calculated one from the Alexandria database"}, "values": {"mean_charges_e": {"La": 1.67, "Hf": 1.84, "Cu": 0.12, "As": -1.21}, "charges_of_unlike_sites_e": {"As1": -1.33, "As2": -1.41, "As3": -0.89}, "mean_basin_volumes_Å3": {"La": 22.2, "Hf": 14.1, "Cu": 13.4, "As": 28.5}}, "ground_state": {"method": "r²SCAN", "program": "our DFT code", "energy_above_hull_meV_per_atom": 23, "magnetic_order": "none"}, "run_times": {"this_property": ["Our DFT code, r²SCAN single point with Bader charges (12 atoms, 336 k-points): 16 s on 16 vCPUs (AMD EPYC)."]}}